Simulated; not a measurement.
{"material": "amorphous La₀.₉Sr₀.₁O₁.₄₅ on GaN", "family": "amorphous insulators on GaN and silicon carbide", "design": {"channel": "GaN", "host": "La", "guest": "Sr", "share": 0.1, "nitrogen": 0}, "what": "one periodic stack of amorphous La₀.₉Sr₀.₁O₁.₄₅ and GaN(0001), with two interfaces", "formula": "Ga120La36Sr4H18N120O67", "method": "Quenched from the melt with the learned potential PET-MAD, and partly relaxed in r²SCAN with the channel's inner planes held. The barriers use this stack's line-up, HSE06 edges for the channel, and dielectric-dependent PBE0 edges for the vibrating glass. The channel is two mirrored halves, whose backs are capped with hydrogen and face each other across a gap.", "check_against_measurements": {"summary": "Barriers for holes were compared with 18 photoemission values from three groups, mostly of simple oxides on GaN. A change of insulator within one group's values was 0.63 eV off, against 1.03 eV for predicting no change, but among the metal oxides alone it was hardly better than predicting no change. Barriers for electrons failed the same check (1.6 eV off, no better than no change), and oxynitrides, the interface's own dipole and the other properties are unchecked.", "properties": {"barrier for holes": {"bar": "missed, with an error in a change of 0.63 eV, where 0.5 was allowed and predicting no change gives 1.03", "least_change_taken_as_resolved": "0.65 eV"}}, "failed": {"barrier for electrons": "an error in a change of 1.63 eV, against a bar of 0.50 and 1.60 for predicting no change"}}, "known_limit": "Against 12 measured cases on GaN and SiC, ten of this method's conduction edges were within about 0.8 eV, as often high as low. MgO's was about 3 eV too low, and that of an oxide of Al and Ti 1.5 eV too high. So a change in the barrier for electrons between insulators was no better than predicting none.", "caveats": ["By our own rule, a cell is partly crystallised if its cations' strongest Bragg peak is over half a perfect crystal's. Glassy ones have 0.15 to 0.4 of it, and some lie between.", "The hybrid's gaps of these glasses can miss those of real films by about 2 eV either way. Silica's is 9.9 eV against a measured 8.9 (Afanas'ev and Stesmans, 2000), and MgO's barriers on GaN are 2.3 eV for holes and 0.1 for electrons, against a measured 1.2 and 2.8 (Supardan and colleagues, 2019)."], "caution": "Some of these results are doubtful; see the notes after them.", "against_photoemission": "This very pair wasn't compared. In the check's La₂O₃ on GaN, the barrier for holes is 0.97 eV below one group's measured value. This design may miss by another amount.", "quench_ps": 13.8, "partly_crystallised": false, "strongest_bragg_peak_of_the_cations": 0.478, "barriers_ev": {"electrons": 1.645, "holes": -0.091}, "r2scan_gap_at_one_k_point_ev": 1.618, "largest_force_left_ev_angstrom": 0.111, "structure_from_learned_potential": {"lattice_angstrom": [[9.567, 5.524, 0.0], [-9.567, 5.524, 0.0], [0.0, 0.0, 49.492]], "sites_fractional": [["Ga", 0.0092, 0.5147, 0.5664], ["Ga", 0.169, 0.8293, 0.5592], ["Ga", 0.9915, 0.9871, 0.5674], ["Ga", 0.1644, 0.3341, 0.5703], ["Ga", 0.3419, 0.6665, 0.5586], ["Ga", 0.328, 0.161, 0.5693], ["Ga", 0.5084, 0.4946, 0.5706], ["Ga", 0.6693, 0.8333, 0.5703], ["Ga", 0.5032, 0.0013, 0.5696], ["Ga", 0.6751, 0.336, 0.5673], ["Ga", 0.836, 0.664, 0.5571], ["Ga", 0.837, 0.1674, 0.5684], ["N", 0.1772, 0.6685, 0.5507], ["N", 0.3356, 0.9987, 0.5543], ["N", 0.1605, 0.163, 0.5559], ["N", 0.3397, 0.4967, 0.5557], ["N", 0.5064, 0.8366, 0.5544], ["N", 0.4999, 0.3274, 0.5555], ["N", 0.6682, 0.666, 0.5546], ["N", 0.8312, 0.9971, 0.5544], ["N", 0.6681, 0.1652, 0.5548], ["N", 0.838, 0.4994, 0.5515], ["N", 0.004, 0.8308, 0.5515], ["N", 0.003, 0.3406, 0.5553], ["Ga", 0.1661, 0.6652, 0.5116], ["Ga", 0.3367, 0.0029, 0.5141], ["Ga", 0.166, 0.1665, 0.5157], ["Ga", 0.3335, 0.4958, 0.5144], ["Ga", 0.5037, 0.8372, 0.5141], ["Ga", 0.5001, 0.3324, 0.5155], ["Ga", 0.6633, 0.6667, 0.5141], ["Ga", 0.8328, 0.0001, 0.5151], ["Ga", 0.6675, 0.1666, 0.5152], ["Ga", 0.8333, 0.4969, 0.5125], ["Ga", 0.001, 0.8356, 0.5118], ["Ga", 0.0002, 0.3332, 0.5154], ["N", 0.0, 0.5, 0.5015], ["N", 0.1667, 0.8333, 0.5015], ["N", 0.0, 0.0, 0.5015], ["N", 0.1667, 0.3333, 0.5015], ["N", 0.3333, 0.6667, 0.5015], ["N", 0.3333, 0.1667, 0.5015], ["N", 0.5, 0.5, 0.5015], ["N", 0.6667, 0.8333, 0.5015], ["N", 0.5, 0.0, 0.5015], ["N", 0.6667, 0.3333, 0.5015], ["N", 0.8333, 0.6667, 0.5015], ["N", 0.8333, 0.1667, 0.5015], ["Ga", 0.0, 0.5, 0.462], ["Ga", 0.1667, 0.8333, 0.462], ["Ga", 0.0, 0.0, 0.462], ["Ga", 0.1667, 0.3333, 0.462], ["Ga", 0.3333, 0.6667, 0.462], ["Ga", 0.3333, 0.1667, 0.462], ["Ga", 0.5, 0.5, 0.462], ["Ga", 0.6667, 0.8333, 0.462], ["Ga", 0.5, 0.0, 0.462], ["Ga", 0.6667, 0.3333, 0.462], ["Ga", 0.8333, 0.6667, 0.462], ["Ga", 0.8333, 0.1667, 0.462], ["N", 0.1667, 0.6667, 0.449], ["N", 0.3333, 1.0, 0.449], ["N", 0.1667, 0.1667, 0.449], ["N", 0.3333, 0.5, 0.449], ["N", 0.5, 0.8333, 0.449], ["N", 0.5, 0.3333, 0.449], ["N", 0.6667, 0.6667, 0.449], ["N", 0.8333, 1.0, 0.449], ["N", 0.6667, 0.1667, 0.449], ["N", 0.8333, 0.5, 0.449], ["N", 0.0, 0.8333, 0.449], ["N", 1.0, 0.3333, 0.449], ["Ga", 0.1667, 0.6667, 0.4095], ["Ga", 0.3333, 1.0, 0.4095], ["Ga", 0.1667, 0.1667, 0.4095], ["Ga", 0.3333, 0.5, 0.4095], ["Ga", 0.5, 0.8333, 0.4095], ["Ga", 0.5, 0.3333, 0.4095], ["Ga", 0.6667, 0.6667, 0.4095], ["Ga", 0.8333, 1.0, 0.4095], ["Ga", 0.6667, 0.1667, 0.4095], ["Ga", 0.8333, 0.5, 0.4095], ["Ga", 0.0, 0.8333, 0.4095], ["Ga", 1.0, 0.3333, 0.4095], ["N", 0.0, 0.5, 0.3966], ["N", 0.1667, 0.8333, 0.3966], ["N", 0.0, 0.0, 0.3966], ["N", 0.1667, 0.3333, 0.3966], ["N", 0.3333, 0.6667, 0.3966], ["N", 0.3333, 0.1667, 0.3966], ["N", 0.5, 0.5, 0.3966], ["N", 0.6667, 0.8333, 0.3966], ["N", 0.5, 0.0, 0.3966], ["N", 0.6667, 0.3333, 0.3966], ["N", 0.8333, 0.6667, 0.3966], ["N", 0.8333, 0.1667, 0.3966], ["Ga", 0.0, 0.5, 0.357], ["Ga", 0.1667, 0.8333, 0.357], ["Ga", 0.0, 0.0, 0.357], ["Ga", 0.1667, 0.3333, 0.357], ["Ga", 0.3333, 0.6667, 0.357], ["Ga", 0.3333, 0.1667, 0.357], ["Ga", 0.5, 0.5, 0.357], ["Ga", 0.6667, 0.8333, 0.357], ["Ga", 0.5, 0.0, 0.357], ["Ga", 0.6667, 0.3333, 0.357], ["Ga", 0.8333, 0.6667, 0.357], ["Ga", 0.8333, 0.1667, 0.357], ["N", 0.1667, 0.6667, 0.3441], ["N", 0.3333, 1.0, 0.3441], ["N", 0.1667, 0.1667, 0.3441], ["N", 0.3333, 0.5, 0.3441], ["N", 0.5, 0.8333, 0.3441], ["N", 0.5, 0.3333, 0.3441], ["N", 0.6667, 0.6667, 0.3441], ["N", 0.8333, 1.0, 0.3441], ["N", 0.6667, 0.1667, 0.3441], ["N", 0.8333, 0.5, 0.3441], ["N", 0.0, 0.8333, 0.3441], ["N", 1.0, 0.3333, 0.3441], ["H", 0.3333, 1.0, 0.3235], ["H", 0.1667, 0.1667, 0.3235], ["H", 0.3333, 0.5, 0.3235], ["H", 0.5, 0.8333, 0.3235], ["H", 0.6667, 0.6667, 0.3235], ["H", 0.6667, 0.1667, 0.3235], ["H", 0.8333, 0.5, 0.3235], ["H", 0.0, 0.8333, 0.3235], ["H", 1.0, 0.3333, 0.3235], ["Ga", 0.9925, 0.494, 0.9992], ["Ga", 0.1605, 0.822, 0.9992], ["Ga", 0.9997, 0.9984, 0.9988], ["Ga", 0.1668, 0.338, 0.9979], ["Ga", 0.3376, 0.6703, 0.0008], ["Ga", 0.3264, 0.1625, 0.9981], ["Ga", 0.4957, 0.4952, 0.0099], ["Ga", 0.6743, 0.8298, 0.9997], ["Ga", 0.5046, 0.002, 0.9992], ["Ga", 0.6634, 0.3364, 1.0], ["Ga", 0.8313, 0.6619, 0.0119], ["Ga", 0.841, 0.1654, 0.9979], ["N", 0.1637, 0.6604, 0.0129], ["N", 0.3294, 0.9951, 0.011], ["N", 0.1639, 0.1676, 0.0117], ["N", 0.3317, 0.5004, 0.0138], ["N", 0.5083, 0.8364, 0.0126], ["N", 0.4925, 0.3258, 0.0139], ["N", 0.6633, 0.6616, 0.0159], ["N", 0.8355, 0.9977, 0.0128], ["N", 0.6718, 0.1709, 0.0115], ["N", 0.8304, 0.4951, 0.015], ["N", 0.9992, 0.8316, 0.0135], ["N", 0.0011, 0.3333, 0.0127], ["Ga", 0.1657, 0.6657, 0.0522], ["Ga", 0.3334, 0.9995, 0.0515], ["Ga", 0.1666, 0.1677, 0.0516], ["Ga", 0.3294, 0.4996, 0.0537], ["Ga", 0.5013, 0.8344, 0.0522], ["Ga", 0.499, 0.3292, 0.0537], ["Ga", 0.6655, 0.6684, 0.0556], ["Ga", 0.8342, 0.0008, 0.0521], ["Ga", 0.6682, 0.1665, 0.0516], ["Ga", 0.8336, 0.4957, 0.0543], ["Ga", 0.0041, 0.8376, 0.0537], ["Ga", 0.9999, 0.3326, 0.0519], ["N", 0.0, 0.5, 0.0654], ["N", 0.1667, 0.8333, 0.0654], ["N", 0.0, 0.0, 0.0654], ["N", 0.1667, 0.3333, 0.0654], ["N", 0.3333, 0.6667, 0.0654], ["N", 0.3333, 0.1667, 0.0654], ["N", 0.5, 0.5, 0.0654], ["N", 0.6667, 0.8333, 0.0654], ["N", 0.5, 0.0, 0.0654], ["N", 0.6667, 0.3333, 0.0654], ["N", 0.8333, 0.6667, 0.0654], ["N", 0.8333, 0.1667, 0.0654], ["Ga", 0.0, 0.5, 0.105], ["Ga", 0.1667, 0.8333, 0.105], ["Ga", 0.0, 0.0, 0.105], ["Ga", 0.1667, 0.3333, 0.105], ["Ga", 0.3333, 0.6667, 0.105], ["Ga", 0.3333, 0.1667, 0.105], ["Ga", 0.5, 0.5, 0.105], ["Ga", 0.6667, 0.8333, 0.105], ["Ga", 0.5, 0.0, 0.105], ["Ga", 0.6667, 0.3333, 0.105], ["Ga", 0.8333, 0.6667, 0.105], ["Ga", 0.8333, 0.1667, 0.105], ["N", 0.1667, 0.6667, 0.1179], ["N", 0.3333, 1.0, 0.1179], ["N", 0.1667, 0.1667, 0.1179], ["N", 0.3333, 0.5, 0.1179], ["N", 0.5, 0.8333, 0.1179], ["N", 0.5, 0.3333, 0.1179], ["N", 0.6667, 0.6667, 0.1179], ["N", 0.8333, 1.0, 0.1179], ["N", 0.6667, 0.1667, 0.1179], ["N", 0.8333, 0.5, 0.1179], ["N", 0.0, 0.8333, 0.1179], ["N", 1.0, 0.3333, 0.1179], ["Ga", 0.1667, 0.6667, 0.1574], ["Ga", 0.3333, 1.0, 0.1574], ["Ga", 0.1667, 0.1667, 0.1574], ["Ga", 0.3333, 0.5, 0.1574], ["Ga", 0.5, 0.8333, 0.1574], ["Ga", 0.5, 0.3333, 0.1574], ["Ga", 0.6667, 0.6667, 0.1574], ["Ga", 0.8333, 1.0, 0.1574], ["Ga", 0.6667, 0.1667, 0.1574], ["Ga", 0.8333, 0.5, 0.1574], ["Ga", 0.0, 0.8333, 0.1574], ["Ga", 1.0, 0.3333, 0.1574], ["N", 0.0, 0.5, 0.1704], ["N", 0.1667, 0.8333, 0.1704], ["N", 0.0, 0.0, 0.1704], ["N", 0.1667, 0.3333, 0.1704], ["N", 0.3333, 0.6667, 0.1704], ["N", 0.3333, 0.1667, 0.1704], ["N", 0.5, 0.5, 0.1704], ["N", 0.6667, 0.8333, 0.1704], ["N", 0.5, 0.0, 0.1704], ["N", 0.6667, 0.3333, 0.1704], ["N", 0.8333, 0.6667, 0.1704], ["N", 0.8333, 0.1667, 0.1704], ["Ga", 0.0, 0.5, 0.2099], ["Ga", 0.1667, 0.8333, 0.2099], ["Ga", 0.0, 0.0, 0.2099], ["Ga", 0.1667, 0.3333, 0.2099], ["Ga", 0.3333, 0.6667, 0.2099], ["Ga", 0.3333, 0.1667, 0.2099], ["Ga", 0.5, 0.5, 0.2099], ["Ga", 0.6667, 0.8333, 0.2099], ["Ga", 0.5, 0.0, 0.2099], ["Ga", 0.6667, 0.3333, 0.2099], ["Ga", 0.8333, 0.6667, 0.2099], ["Ga", 0.8333, 0.1667, 0.2099], ["N", 0.1667, 0.6667, 0.2228], ["N", 0.3333, 1.0, 0.2228], ["N", 0.1667, 0.1667, 0.2228], ["N", 0.3333, 0.5, 0.2228], ["N", 0.5, 0.8333, 0.2228], ["N", 0.5, 0.3333, 0.2228], ["N", 0.6667, 0.6667, 0.2228], ["N", 0.8333, 1.0, 0.2228], ["N", 0.6667, 0.1667, 0.2228], ["N", 0.8333, 0.5, 0.2228], ["N", 0.0, 0.8333, 0.2228], ["N", 1.0, 0.3333, 0.2228], ["H", 0.3333, 1.0, 0.2435], ["H", 0.1667, 0.1667, 0.2435], ["H", 0.3333, 0.5, 0.2435], ["H", 0.5, 0.8333, 0.2435], ["H", 0.6667, 0.6667, 0.2435], ["H", 0.6667, 0.1667, 0.2435], ["H", 0.8333, 0.5, 0.2435], ["H", 0.0, 0.8333, 0.2435], ["H", 1.0, 0.3333, 0.2435], ["O", 0.0105, 0.9708, 0.962], ["La", 0.0976, 0.1126, 0.6272], ["O", 0.3204, 0.1708, 0.9608], ["O", 0.2023, 0.9781, 0.8978], ["O", 0.8837, 0.5715, 0.6516], ["O", 0.6305, 0.0298, 0.9113], ["O", 0.1858, 0.3693, 0.9612], ["La", 0.6241, 0.5416, 0.8161], ["La", 0.8189, 0.9403, 0.8014], ["O", 0.3013, 0.1234, 0.6053], ["La", 0.9798, 0.9035, 0.8747], ["La", 0.9648, 0.3702, 0.758], ["La", 0.4201, 0.5566, 0.7542], ["O", 0.6486, 0.3707, 0.9646], ["O", 0.5226, 0.6097, 0.9211], ["O", 0.9125, 0.765, 0.7141], ["O", 0.6617, 0.9681, 0.6868], ["O", 0.1713, 0.3492, 0.6071], ["O", 0.3801, 0.3014, 0.7297], ["O", 0.9794, 0.4153, 0.8074], ["O", 0.797, 0.2643, 0.8627], ["La", 0.284, 0.0034, 0.8168], ["O", 0.2641, 0.8018, 0.7987], ["La", 0.4162, 0.8093, 0.6913], ["O", 0.5172, 0.0161, 0.962], ["O", 0.2775, 0.6037, 0.8532], ["O", 0.5707, 0.4608, 0.7736], ["La", 0.1512, 0.5594, 0.9385], ["La", 0.5345, 0.4648, 0.6921], ["O", 0.6033, 0.6454, 0.7261], ["La", 0.5038, 0.2308, 0.7578], ["O", 0.1236, 0.7887, 0.9621], ["Sr", 0.3663, 0.5421, 0.6305], ["O", 0.8402, 0.7235, 0.7948], ["O", 0.5373, 0.6845, 0.7967], ["O", 0.3116, 0.406, 0.6714], ["O", 0.0311, 0.5243, 0.8924], ["La", 0.7318, 0.024, 0.8708], ["La", 0.4517, 0.7929, 0.8235], ["La", 0.7818, 0.619, 0.7486], ["La", 0.2445, 0.822, 0.7495], ["O", 0.1501, 0.9666, 0.6539], ["O", 0.008, 0.6117, 0.759], ["O", 0.67, 0.0116, 0.8201], ["O", 0.5, 0.2552, 0.6773], ["O", 0.7208, 0.4446, 0.7149], ["O", 0.8018, 0.5012, 0.8339], ["Sr", 0.4185, 0.1993, 0.8765], ["La", 0.6725, 0.2043, 0.6959], ["O", 0.1693, 0.3755, 0.742], ["O", 0.0702, 0.0899, 0.7106], ["La", 0.8852, 0.7415, 0.9476], ["O", 0.8647, 0.1608, 0.9613], ["O", 0.54, 0.5024, 0.6071], ["O", 0.7295, 0.2698, 0.7684], ["La", 0.0804, 0.1648, 0.9344], ["Sr", 0.0501, 0.3816, 0.8524], ["La", 0.0019, 0.6419, 0.8074], ["La", 0.7142, 0.2214, 0.9394], ["O", 0.7293, 0.2243, 0.6518], ["O", 0.6507, 0.81, 0.6067], ["O", 0.4546, 0.0495, 0.7239], ["O", 0.3516, 0.6823, 0.9646], ["La", 0.4424, 0.5586, 0.8785], ["O", 0.598, 0.313, 0.9096], ["O", 0.2595, 0.0379, 0.7708], ["La", 0.215, 0.7617, 0.8752], ["O", 0.8733, 0.702, 0.9044], ["O", 0.6889, 0.7, 0.6626], ["O", 0.29, 0.6908, 0.652], ["O", 0.9243, 0.0447, 0.9007], ["O", 0.416, 0.9809, 0.6629], ["La", 0.4721, 0.3918, 0.9384], ["O", 0.8487, 0.1686, 0.6052], ["O", 0.7265, 0.378, 0.6025], ["O", 0.9552, 0.484, 0.9629], ["La", 0.6881, 0.0062, 0.6355], ["O", 0.3157, 0.7775, 0.9167], ["La", 0.7905, 0.47, 0.88], ["La", 0.9124, 0.401, 0.6268], ["O", 0.043, 0.6045, 0.5992], ["O", 0.4915, 0.9916, 0.6064], ["La", 0.7212, 0.2484, 0.8156], ["O", 0.1981, 0.8016, 0.7034], ["La", 0.3031, 0.9664, 0.9383], ["La", 0.8366, 0.9005, 0.6922], ["O", 0.3027, 0.3111, 0.9051], ["O", 0.0841, 0.8174, 0.8435], ["La", 0.7674, 0.673, 0.6239], ["O", 0.3955, 0.9508, 0.8511], ["O", 0.9416, 0.097, 0.661], ["O", 0.9563, 0.9145, 0.602], ["O", 0.5957, 0.779, 0.8608], ["La", 0.2566, 0.8578, 0.6309], ["La", 0.5472, 0.8233, 0.9368], ["La", 0.1473, 0.1585, 0.7525], ["O", 0.7057, 0.7876, 0.9654], ["La", 0.2883, 0.0574, 0.6921], ["O", 0.9272, 0.0195, 0.8416], ["La", 0.9652, 0.6063, 0.6942], ["La", 0.1008, 0.2987, 0.6923], ["O", 0.5458, 0.4448, 0.8605], ["Sr", 0.5226, 0.2239, 0.6296], ["O", 0.9452, 0.1207, 0.7738], ["O", 0.4931, 0.2119, 0.8118], ["O", 0.9408, 0.3684, 0.7059], ["O", 0.3672, 0.7189, 0.7378]]}, "structure_after_r2scan": {"lattice_angstrom": [[9.567, 5.524, 0.0], [-9.567, 5.524, 0.0], [0.0, 0.0, 49.492]], "sites_fractional": [["Ga", 0.0102, 0.5223, 0.5649], ["Ga", 0.155, 0.8143, 0.5655], ["Ga", 0.9914, 0.9901, 0.5676], ["Ga", 0.1651, 0.3402, 0.5699], ["Ga", 0.3431, 0.6681, 0.5586], ["Ga", 0.3236, 0.1583, 0.5693], ["Ga", 0.5077, 0.4958, 0.5708], ["Ga", 0.6689, 0.8372, 0.5701], ["Ga", 0.4981, 0.0023, 0.5695], ["Ga", 0.675, 0.338, 0.5668], ["Ga", 0.8382, 0.6679, 0.5591], ["Ga", 0.8353, 0.1698, 0.5686], ["N", 0.1799, 0.6681, 0.5497], ["N", 0.3248, 0.9906, 0.5553], ["N", 0.1592, 0.167, 0.5558], ["N", 0.3413, 0.4985, 0.555], ["N", 0.5061, 0.8393, 0.5542], ["N", 0.4987, 0.3273, 0.5555], ["N", 0.6685, 0.6678, 0.5549], ["N", 0.8314, 0.0008, 0.5543], ["N", 0.6663, 0.1665, 0.5546], ["N", 0.8377, 0.5027, 0.5512], ["N", 0.0034, 0.8343, 0.5516], ["N", 0.0011, 0.3446, 0.5553], ["Ga", 0.167, 0.667, 0.5118], ["Ga", 0.3329, 0.9993, 0.5156], ["Ga", 0.1657, 0.1667, 0.516], ["Ga", 0.3339, 0.4966, 0.5146], ["Ga", 0.5037, 0.8377, 0.5143], ["Ga", 0.4993, 0.332, 0.5159], ["Ga", 0.6644, 0.667, 0.5148], ["Ga", 0.8331, 0.0005, 0.5153], ["Ga", 0.6669, 0.1665, 0.5154], ["Ga", 0.8331, 0.4983, 0.5127], ["Ga", 0.002, 0.8358, 0.5129], ["Ga", 0.0, 0.3342, 0.5156], ["N", 0.0, 0.5, 0.5015], ["N", 0.1667, 0.8333, 0.5015], ["N", 0.0, 0.0, 0.5015], ["N", 0.1667, 0.3333, 0.5015], ["N", 0.3333, 0.6667, 0.5015], ["N", 0.3333, 0.1667, 0.5015], ["N", 0.5, 0.5, 0.5015], ["N", 0.6667, 0.8333, 0.5015], ["N", 0.5, 0.0, 0.5015], ["N", 0.6667, 0.3333, 0.5015], ["N", 0.8333, 0.6667, 0.5015], ["N", 0.8333, 0.1667, 0.5015], ["Ga", 0.0, 0.5, 0.462], ["Ga", 0.1667, 0.8333, 0.462], ["Ga", 0.0, 0.0, 0.462], ["Ga", 0.1667, 0.3333, 0.462], ["Ga", 0.3333, 0.6667, 0.462], ["Ga", 0.3333, 0.1667, 0.462], ["Ga", 0.5, 0.5, 0.462], ["Ga", 0.6667, 0.8333, 0.462], ["Ga", 0.5, 0.0, 0.462], ["Ga", 0.6667, 0.3333, 0.462], ["Ga", 0.8333, 0.6667, 0.462], ["Ga", 0.8333, 0.1667, 0.462], ["N", 0.1667, 0.6667, 0.449], ["N", 0.3333, 1.0, 0.449], ["N", 0.1667, 0.1667, 0.449], ["N", 0.3333, 0.5, 0.449], ["N", 0.5, 0.8333, 0.449], ["N", 0.5, 0.3333, 0.449], ["N", 0.6667, 0.6667, 0.449], ["N", 0.8333, 1.0, 0.449], ["N", 0.6667, 0.1667, 0.449], ["N", 0.8333, 0.5, 0.449], ["N", 0.0, 0.8333, 0.449], ["N", 1.0, 0.3333, 0.449], ["Ga", 0.1667, 0.6667, 0.4095], ["Ga", 0.3333, 1.0, 0.4095], ["Ga", 0.1667, 0.1667, 0.4095], ["Ga", 0.3333, 0.5, 0.4095], ["Ga", 0.5, 0.8333, 0.4095], ["Ga", 0.5, 0.3333, 0.4095], ["Ga", 0.6667, 0.6667, 0.4095], ["Ga", 0.8333, 1.0, 0.4095], ["Ga", 0.6667, 0.1667, 0.4095], ["Ga", 0.8333, 0.5, 0.4095], ["Ga", 0.0, 0.8333, 0.4095], ["Ga", 1.0, 0.3333, 0.4095], ["N", 0.0, 0.5, 0.3966], ["N", 0.1667, 0.8333, 0.3966], ["N", 0.0, 0.0, 0.3966], ["N", 0.1667, 0.3333, 0.3966], ["N", 0.3333, 0.6667, 0.3966], ["N", 0.3333, 0.1667, 0.3966], ["N", 0.5, 0.5, 0.3966], ["N", 0.6667, 0.8333, 0.3966], ["N", 0.5, 0.0, 0.3966], ["N", 0.6667, 0.3333, 0.3966], ["N", 0.8333, 0.6667, 0.3966], ["N", 0.8333, 0.1667, 0.3966], ["Ga", 0.0, 0.5, 0.357], ["Ga", 0.1667, 0.8333, 0.357], ["Ga", 0.0, 0.0, 0.357], ["Ga", 0.1667, 0.3333, 0.357], ["Ga", 0.3333, 0.6667, 0.357], ["Ga", 0.3333, 0.1667, 0.357], ["Ga", 0.5, 0.5, 0.357], ["Ga", 0.6667, 0.8333, 0.357], ["Ga", 0.5, 0.0, 0.357], ["Ga", 0.6667, 0.3333, 0.357], ["Ga", 0.8333, 0.6667, 0.357], ["Ga", 0.8333, 0.1667, 0.357], ["N", 0.1667, 0.6667, 0.3441], ["N", 0.3333, 1.0, 0.3441], ["N", 0.1667, 0.1667, 0.3441], ["N", 0.3333, 0.5, 0.3441], ["N", 0.5, 0.8333, 0.3441], ["N", 0.5, 0.3333, 0.3441], ["N", 0.6667, 0.6667, 0.3441], ["N", 0.8333, 1.0, 0.3441], ["N", 0.6667, 0.1667, 0.3441], ["N", 0.8333, 0.5, 0.3441], ["N", 0.0, 0.8333, 0.3441], ["N", 1.0, 0.3333, 0.3441], ["H", 0.3333, 1.0, 0.3235], ["H", 0.1667, 0.1667, 0.3235], ["H", 0.3333, 0.5, 0.3235], ["H", 0.5, 0.8333, 0.3235], ["H", 0.6667, 0.6667, 0.3235], ["H", 0.6667, 0.1667, 0.3235], ["H", 0.8333, 0.5, 0.3235], ["H", 0.0, 0.8333, 0.3235], ["H", 1.0, 0.3333, 0.3235], ["Ga", 0.9914, 0.4929, 0.9988], ["Ga", 0.1558, 0.8188, 0.9991], ["Ga", 0.9989, 0.999, 0.9981], ["Ga", 0.167, 0.3396, 0.9973], ["Ga", 0.3368, 0.6724, 0.0003], ["Ga", 0.3262, 0.1655, 0.9988], ["Ga", 0.5005, 0.4976, 0.0075], ["Ga", 0.6717, 0.8327, 0.999], ["Ga", 0.5014, 0.0056, 0.9986], ["Ga", 0.6642, 0.3487, 0.9993], ["Ga", 0.8316, 0.6632, 0.011], ["Ga", 0.8382, 0.1676, 0.9971], ["N", 0.1621, 0.6591, 0.0131], ["N", 0.3255, 0.9945, 0.0111], ["N", 0.1621, 0.1686, 0.0119], ["N", 0.3352, 0.5029, 0.013], ["N", 0.5073, 0.8402, 0.0125], ["N", 0.4918, 0.327, 0.0147], ["N", 0.6649, 0.6655, 0.0155], ["N", 0.8343, 0.9997, 0.0124], ["N", 0.6699, 0.1773, 0.0107], ["N", 0.8332, 0.4984, 0.0154], ["N", 0.9982, 0.8335, 0.0138], ["N", 0.0005, 0.3329, 0.0126], ["Ga", 0.1654, 0.6653, 0.052], ["Ga", 0.3327, 0.9994, 0.0512], ["Ga", 0.166, 0.1677, 0.0513], ["Ga", 0.3304, 0.4997, 0.0528], ["Ga", 0.5014, 0.8351, 0.0518], ["Ga", 0.4988, 0.33, 0.0536], ["Ga", 0.6653, 0.6683, 0.0549], ["Ga", 0.8341, 0.0011, 0.0515], ["Ga", 0.6681, 0.1678, 0.0508], ["Ga", 0.8339, 0.4964, 0.0541], ["Ga", 0.0038, 0.8375, 0.0534], ["Ga", 0.9999, 0.3326, 0.0515], ["N", 0.0, 0.5, 0.0654], ["N", 0.1667, 0.8333, 0.0654], ["N", 0.0, 0.0, 0.0654], ["N", 0.1667, 0.3333, 0.0654], ["N", 0.3333, 0.6667, 0.0654], ["N", 0.3333, 0.1667, 0.0654], ["N", 0.5, 0.5, 0.0654], ["N", 0.6667, 0.8333, 0.0654], ["N", 0.5, 0.0, 0.0654], ["N", 0.6667, 0.3333, 0.0654], ["N", 0.8333, 0.6667, 0.0654], ["N", 0.8333, 0.1667, 0.0654], ["Ga", 0.0, 0.5, 0.105], ["Ga", 0.1667, 0.8333, 0.105], ["Ga", 0.0, 0.0, 0.105], ["Ga", 0.1667, 0.3333, 0.105], ["Ga", 0.3333, 0.6667, 0.105], ["Ga", 0.3333, 0.1667, 0.105], ["Ga", 0.5, 0.5, 0.105], ["Ga", 0.6667, 0.8333, 0.105], ["Ga", 0.5, 0.0, 0.105], ["Ga", 0.6667, 0.3333, 0.105], ["Ga", 0.8333, 0.6667, 0.105], ["Ga", 0.8333, 0.1667, 0.105], ["N", 0.1667, 0.6667, 0.1179], ["N", 0.3333, 1.0, 0.1179], ["N", 0.1667, 0.1667, 0.1179], ["N", 0.3333, 0.5, 0.1179], ["N", 0.5, 0.8333, 0.1179], ["N", 0.5, 0.3333, 0.1179], ["N", 0.6667, 0.6667, 0.1179], ["N", 0.8333, 1.0, 0.1179], ["N", 0.6667, 0.1667, 0.1179], ["N", 0.8333, 0.5, 0.1179], ["N", 0.0, 0.8333, 0.1179], ["N", 1.0, 0.3333, 0.1179], ["Ga", 0.1667, 0.6667, 0.1574], ["Ga", 0.3333, 1.0, 0.1574], ["Ga", 0.1667, 0.1667, 0.1574], ["Ga", 0.3333, 0.5, 0.1574], ["Ga", 0.5, 0.8333, 0.1574], ["Ga", 0.5, 0.3333, 0.1574], ["Ga", 0.6667, 0.6667, 0.1574], ["Ga", 0.8333, 1.0, 0.1574], ["Ga", 0.6667, 0.1667, 0.1574], ["Ga", 0.8333, 0.5, 0.1574], ["Ga", 0.0, 0.8333, 0.1574], ["Ga", 1.0, 0.3333, 0.1574], ["N", 0.0, 0.5, 0.1704], ["N", 0.1667, 0.8333, 0.1704], ["N", 0.0, 0.0, 0.1704], ["N", 0.1667, 0.3333, 0.1704], ["N", 0.3333, 0.6667, 0.1704], ["N", 0.3333, 0.1667, 0.1704], ["N", 0.5, 0.5, 0.1704], ["N", 0.6667, 0.8333, 0.1704], ["N", 0.5, 0.0, 0.1704], ["N", 0.6667, 0.3333, 0.1704], ["N", 0.8333, 0.6667, 0.1704], ["N", 0.8333, 0.1667, 0.1704], ["Ga", 0.0, 0.5, 0.2099], ["Ga", 0.1667, 0.8333, 0.2099], ["Ga", 0.0, 0.0, 0.2099], ["Ga", 0.1667, 0.3333, 0.2099], ["Ga", 0.3333, 0.6667, 0.2099], ["Ga", 0.3333, 0.1667, 0.2099], ["Ga", 0.5, 0.5, 0.2099], ["Ga", 0.6667, 0.8333, 0.2099], ["Ga", 0.5, 0.0, 0.2099], ["Ga", 0.6667, 0.3333, 0.2099], ["Ga", 0.8333, 0.6667, 0.2099], ["Ga", 0.8333, 0.1667, 0.2099], ["N", 0.1667, 0.6667, 0.2228], ["N", 0.3333, 1.0, 0.2228], ["N", 0.1667, 0.1667, 0.2228], ["N", 0.3333, 0.5, 0.2228], ["N", 0.5, 0.8333, 0.2228], ["N", 0.5, 0.3333, 0.2228], ["N", 0.6667, 0.6667, 0.2228], ["N", 0.8333, 1.0, 0.2228], ["N", 0.6667, 0.1667, 0.2228], ["N", 0.8333, 0.5, 0.2228], ["N", 0.0, 0.8333, 0.2228], ["N", 1.0, 0.3333, 0.2228], ["H", 0.3333, 1.0, 0.2435], ["H", 0.1667, 0.1667, 0.2435], ["H", 0.3333, 0.5, 0.2435], ["H", 0.5, 0.8333, 0.2435], ["H", 0.6667, 0.6667, 0.2435], ["H", 0.6667, 0.1667, 0.2435], ["H", 0.8333, 0.5, 0.2435], ["H", 0.0, 0.8333, 0.2435], ["H", 1.0, 0.3333, 0.2435], ["O", 0.0077, 0.9698, 0.9616], ["La", 0.094, 0.1321, 0.6276], ["O", 0.3254, 0.183, 0.9621], ["O", 0.1774, 0.9841, 0.9001], ["O", 0.8981, 0.5929, 0.6496], ["O", 0.627, 0.0504, 0.9116], ["O", 0.1856, 0.372, 0.9609], ["La", 0.5954, 0.5311, 0.815], ["La", 0.7955, 0.9439, 0.8006], ["O", 0.2963, 0.1317, 0.6052], ["La", 0.9579, 0.9098, 0.8747], ["La", 0.9518, 0.3904, 0.7581], ["La", 0.4067, 0.5843, 0.755], ["O", 0.6535, 0.4283, 0.9672], ["O", 0.4828, 0.6145, 0.9207], ["O", 0.8965, 0.7713, 0.7128], ["O", 0.6584, 0.9896, 0.6865], ["O", 0.1712, 0.3711, 0.6061], ["O", 0.3545, 0.2979, 0.7245], ["O", 0.9636, 0.434, 0.8072], ["O", 0.782, 0.2808, 0.863], ["La", 0.2729, 0.0271, 0.8166], ["O", 0.25, 0.8256, 0.7991], ["La", 0.4159, 0.8379, 0.6931], ["O", 0.5069, 0.0258, 0.9619], ["O", 0.2587, 0.621, 0.8527], ["O", 0.5426, 0.4741, 0.7706], ["La", 0.1444, 0.5697, 0.9376], ["La", 0.5162, 0.4763, 0.6925], ["O", 0.5878, 0.6679, 0.725], ["La", 0.4941, 0.25, 0.7561], ["O", 0.1081, 0.777, 0.963], ["Sr", 0.3701, 0.5602, 0.6312], ["O", 0.815, 0.7275, 0.7943], ["O", 0.5139, 0.6898, 0.7989], ["O", 0.2894, 0.4009, 0.6687], ["O", 0.0206, 0.5439, 0.8934], ["La", 0.7211, 0.0419, 0.8699], ["La", 0.4329, 0.809, 0.824], ["La", 0.7635, 0.6324, 0.7478], ["La", 0.2262, 0.8411, 0.7498], ["O", 0.1472, 0.9922, 0.6545], ["O", 0.9945, 0.6303, 0.7584], ["O", 0.6518, 0.0225, 0.8203], ["O", 0.5021, 0.2818, 0.6753], ["O", 0.695, 0.4475, 0.717], ["O", 0.7835, 0.5134, 0.834], ["Sr", 0.4019, 0.2065, 0.8779], ["La", 0.6661, 0.2258, 0.6954], ["O", 0.1618, 0.3968, 0.7438], ["O", 0.0458, 0.0985, 0.7126], ["La", 0.8605, 0.7292, 0.9477], ["O", 0.8502, 0.1592, 0.9606], ["O", 0.5376, 0.5064, 0.607], ["O", 0.7165, 0.2861, 0.7685], ["La", 0.0653, 0.1657, 0.9334], ["Sr", 0.0335, 0.4054, 0.8528], ["La", 0.9839, 0.6606, 0.8074], ["La", 0.7013, 0.2306, 0.9396], ["O", 0.7302, 0.2446, 0.6502], ["O", 0.6451, 0.8189, 0.6063], ["O", 0.4516, 0.0705, 0.7222], ["O", 0.343, 0.6933, 0.9645], ["La", 0.421, 0.571, 0.8774], ["O", 0.5817, 0.3228, 0.9112], ["O", 0.2515, 0.0584, 0.7701], ["La", 0.2023, 0.7822, 0.8755], ["O", 0.8443, 0.7058, 0.9048], ["O", 0.68, 0.7145, 0.6616], ["O", 0.3011, 0.7163, 0.6521], ["O", 0.9178, 0.0685, 0.8989], ["O", 0.4209, 0.0096, 0.6625], ["La", 0.4514, 0.4056, 0.9383], ["O", 0.8491, 0.1767, 0.6051], ["O", 0.7329, 0.3923, 0.6013], ["O", 0.9458, 0.4725, 0.963], ["La", 0.6799, 0.0173, 0.6359], ["O", 0.3039, 0.7934, 0.917], ["La", 0.7668, 0.4788, 0.8798], ["La", 0.908, 0.4088, 0.6273], ["O", 0.0541, 0.6685, 0.5929], ["O", 0.4907, 0.0029, 0.6061], ["La", 0.7075, 0.2621, 0.8152], ["O", 0.1909, 0.8209, 0.7025], ["La", 0.2782, 0.9705, 0.9399], ["La", 0.8264, 0.9149, 0.6925], ["O", 0.2833, 0.3135, 0.9054], ["O", 0.071, 0.8376, 0.8436], ["La", 0.7674, 0.6881, 0.6245], ["O", 0.3812, 0.9792, 0.8517], ["O", 0.9366, 0.1152, 0.6605], ["O", 0.9551, 0.9263, 0.6024], ["O", 0.5665, 0.7972, 0.8644], ["La", 0.2549, 0.8794, 0.6328], ["La", 0.5347, 0.8369, 0.9353], ["La", 0.1335, 0.1775, 0.7537], ["O", 0.6898, 0.7876, 0.9643], ["La", 0.2853, 0.0865, 0.6925], ["O", 0.899, 0.0137, 0.8413], ["La", 0.9656, 0.6263, 0.6941], ["La", 0.0887, 0.3083, 0.6926], ["O", 0.5283, 0.4547, 0.8613], ["Sr", 0.5206, 0.2446, 0.6287], ["O", 0.9293, 0.1295, 0.7746], ["O", 0.4852, 0.2457, 0.8107], ["O", 0.9344, 0.3909, 0.7049], ["O", 0.3608, 0.75, 0.7392]]}, "definitions": "The barrier for holes is the channel's valence edge less the insulator's, and that for electrons is the insulator's conduction edge less the channel's. By our own rule, the glass's valence edge passes over one filled level for every 20 anions, which in oxides usually puts it 0.2 to 0.7 eV under the highest, and with nitrogen can put it further. Its conduction edge passes over up to as many empty levels that are spread over fewer than ten atoms.", "notes_on_the_results": {"caveats": ["Half or more of this design's stacks partly crystallised, so its mean barriers aren't those of a wholly amorphous insulator."]}, "run_times": ["r²SCAN and HSE06 on the channel's crystal (4 atoms): 11 s on 16 vCPUs (Intel Xeon).", "melt, quench and vibrations of the glass with PET-MAD, 6 runs (93 atoms): 1,514 to 1,642 s each on 4 vCPUs (AMD EPYC).", "r²SCAN relaxation of the glass in the DFT code, 6 runs (93 atoms): 165 to 1,077 s each on 16 vCPUs (AMD EPYC, Intel Xeon).", "levels of the glass in the DFT code, once with HSE06 and twice with dielectric-dependent PBE0, 6 runs (93 atoms): 235 to 712 s each on 16 vCPUs (AMD EPYC, Intel Xeon).", "melt and quench of the insulator on the channel with PET-MAD, 10 runs (275 atoms): 973 to 1,968 s each on 16 vCPUs (AMD EPYC).", "r²SCAN relaxation of the stack in the DFT code, 10 runs (365 atoms): 552 to 1,121 s each on 16 vCPUs (AMD EPYC, Intel Xeon)."]}